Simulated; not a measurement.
{"formula": "SiC", "crystal": "3C-SiC", "space_group": "F-43m", "property": "how much a point defect lowers the lattice thermal conductivity", "of": {"defect": "W on C's site", "site": "4c (0.25, 0.25, 0.25)", "charge": 4, "unpaired_electrons": 0, "guest's_distance_from_that_site_in_r²SCAN_Å": 1.48, "masses_amu": {"W": 183.8, "C": 12.0}, "1e20_per_cm3_as_percent_of_the_atoms": 0.1}, "series": ["Defects on C's site in 3C-SiC, at a charge of +4, as scatterers of heat", "W on C's site in 3C-SiC, at each charge, as a scatterer of heat", "W on C's site in different crystals, at a charge of +4, as a scatterer of heat"], "method": {"programs": "VASP 6.6.1 for the forces, phono3py 4.13 for three-phonon scattering and the Boltzmann equation, FourPhonon 1.3 for four-phonon scattering, and our own scripts for the sum over the three lowest branches, isotope scattering (by Tamura's formula), relaxations, force constants and T-matrix", "steps": ["The defect's spin and starting structure were taken from a separate search of ours in VASP, among several structures. By that search's energies in r²SCAN, set against HSE06's band edges, this is its stable charge for Fermi levels from 0 to 0.02 eV above the valence-band top, in a gap of 2.23 eV.", "It was relaxed in r²SCAN in supercells of 64 and 216 sites, and from r²SCAN's structure in HSE06 and in PBEsol in 64, each at that method's own lattice constants, in a uniform background charge. Since one k-point can distort a defect in the small supercell, r²SCAN relaxed it there with 4 symmetric ones, and the force that one alone then leaves was taken out of the other two methods' relaxations. Its distances and stretching constants are given for the large supercell in r²SCAN, and for the small one in the other two.", "In each of those, force constants were calculated for the guest and its first neighbours, and for any far-moved or spin-bearing atoms and their neighbours, by moves of ±0.02 Å, with symmetry used for equivalent atoms. In r²SCAN's small supercell that was done for the nearest 20 atoms, out to about the second neighbours, and every method takes the outer ones' part from there. HSE06 and PBEsol take the change from the small supercell to the large one from r²SCAN. Further out, to about 8 Å, the change in the force constants comes from the defect's strain and the pure crystal's third-order constants.", "Each phonon's rate of scattering is the T-matrix's, which holds to all orders for one defect in an endless crystal (after Mingo and others, 2010). It's averaged over the defect's orientations, multiplied by the concentration, and added to the phonon's other rates. A rate that is given for a frequency is a weighted mean over the phonons within about 12% of it, each scaled to it as the fourth power (or within about 20% and as the square, for the pure crystal's). So near a sharp resonance it can be far from the rate at that very frequency. Mass and bonds interfere, so their separate parts don't add up to the whole. A resonance here is a frequency at which one scattering channel's phase shift rises through an odd multiple of π/2, where that channel scatters as strongly as it can. It may be sharp or very broad, and is counted only if the shift goes on by at least 0.1π before it falls back. The shifts are found with the crystal's spectrum smoothed over about 0.2% of its highest frequency, so a resonance that needs a sharper feature of that spectrum, such as a flat band's edge, isn't counted. In 200 tests on coarser grids of frequencies and wavevectors, 96% gave the same result within 3%. In the others the lowest resonance moved by up to 60%, or was found on only one grid.", "The pure crystal was relaxed in each method, at 0 K and with no thermal expansion. HSE06's was relaxed in r²SCAN with the hybrid's change in the forces and stress added, as found in a supercell of 64 atoms.", "Its harmonic force constants come from moving each atom by ±0.02 Å, in r²SCAN in a supercell of 216 atoms. HSE06's and PBEsol's are those, plus the method's own difference from r²SCAN in 64 atoms. Each supercell has one k-point, away from Γ, and a cutoff of 420 eV. The dipoles' long-range part has VASP's Born charges in PBEsol, and the electronic permittivity in r²SCAN from our DFT code. It's multiplied by 1.02 in HSE06 and 0.92 in PBEsol, as fitted to their distant force constants.", "Its third- and fourth-order constants were fitted to the forces in small, randomly shaken supercells, in r²SCAN and in PBEsol. HSE06 has no fit of its own. It takes r²SCAN's, with the third order multiplied by 1.02, the ratio of the two methods' cubic forces in one shaken supercell.", "The conductivity is the lattice's alone, with three-phonon, four-phonon and natural isotope scattering, and is a mean over directions unless one is named. Relaxation times were summed over a mesh of 29,791 wavevectors, except in the three lowest branches, which our own script summed over 6,000 distinct ones that crowd towards Γ. There the three- and four-phonon rates are interpolated, with the three-phonon ones near Γ calculated on meshes two and four times as fine. For longer waves than were calculated, both are taken to fall as the square of the frequency. What the full solution of the Boltzmann equation adds to the relaxation times' result was taken from a mesh of 9,261 wavevectors, and the tunnelling between branches was added."], "known_error": "This method missed our pass mark against measurements at 300 K. For 11 impurities that give few free carriers, r²SCAN's added thermal resistivity is typically off by a factor of 1.6, either way, where the mark was 1.5. The worst three are off by 2.5 to 3, and the conductivity itself typically by 22%. Of 21 pairs of their samples that differ clearly, 15 are in the right order. A twelfth impurity gave no result. It's much worse for dopants that give free carriers. For five in Si, 3C-SiC and GaN, the measured added resistivity is typically four times r²SCAN's, and can be far more, probably because the carriers' own scattering is left out. So these values aren't those of a crystal with that many free carriers. The change in the force constants is cut off beyond the nearest atoms, in every method alike. Against r²SCAN's own forces for a frozen sound wave, on ten dopants, that put the bonds' part of the scattering off by about 10% in the middle of the acoustic band, and by a typical factor of 1.5 (2.7 at worst) at the lowest frequencies tested, either way. Against published calculations of 12 defects, r²SCAN's added resistivity is within 40% for nine. For three shallow dopants it's about two to four times smaller than theirs, which we haven't explained."}, "results": {"r²SCAN": {"mean_conductivity_at_300_K_without_free_carriers_W_per_m_K": {"pure": 477, "1e17 per cm³": 470, "1e18 per cm³": 423, "1e19 per cm³": 265, "1e20 per cm³": 86.1, "1e21 per cm³": 19.7}, "defects_per_cm3_that_lower_it_by": {"a tenth": 8.6e+17, "half": 1.3e+19}, "with_1e20_defects_per_cm3": {"fall_at_300_K_percent": 82, "added_thermal_resistivity_at_300_K_m_K_per_kW": 9.5, "conductivity_at_300_K_with_part_of_the_scattering_W_per_m_K": {"the change of mass alone": 148, "the change of the bonds alone": 139}, "other_conductivities_W_per_m_K": {"at 200 K": {"pure": 921, "with_defects": 104}, "at 400 K": {"pure": 317, "with_defects": 76.6}, "at 600 K": {"pure": 190, "with_defects": 63.6}, "with boundaries that limit free paths to 20 nm, at 300 K": {"pure": 37.9, "with_defects": 22.4}, "with boundaries that limit free paths to 100 nm, at 300 K": {"pure": 115, "with_defects": 37.4}, "with boundaries that limit free paths to 1000 nm, at 300 K": {"pure": 282, "with_defects": 49.2}}, "below_which_half_of_the_heat_is_carried_by_relaxation_times_at_300_K": {"frequency_THz": {"pure": 5.7}, "free_path_nm": {"pure": 470}}, "mean_scattering_rates_of_phonons_at_300_K_per_ns": {"2 THz": {"by_the_defects": 8.7, "by_their_mass_alone": 4.0, "by_their_bonds_alone": 1.4, "in_the_pure_crystal": 1.9}, "3 THz": {"by_the_defects": 350, "by_their_mass_alone": 50, "by_their_bonds_alone": 11, "in_the_pure_crystal": 9.2}, "4 THz": {"by_the_defects": 610, "by_their_mass_alone": 720, "by_their_bonds_alone": 110, "in_the_pure_crystal": 8.1}, "6 THz": {"by_the_defects": 360, "by_their_mass_alone": 140, "by_their_bonds_alone": 220, "in_the_pure_crystal": 25}, "8 THz": {"by_the_defects": 240, "by_their_mass_alone": 66, "by_their_bonds_alone": 200, "in_the_pure_crystal": 28}, "12 THz": {"by_the_defects": 240, "by_their_mass_alone": 78, "by_their_bonds_alone": 240, "in_the_pure_crystal": 100}}}, "lowest_resonance": {"frequency_THz": 2.8}, "the_guest's_neighbours": [{"to": "3 C", "distance_Å": 2.06, "stretching_constant_eV_per_Å2": 13.4}, {"to": "3 Si", "distance_Å": 2.33, "stretching_constant_eV_per_Å2": 16.9}, {"to": "1 Si", "distance_Å": 3.42, "stretching_constant_eV_per_Å2": -2.2}], "C's_neighbours_in_the_pure_crystal": [{"to": "4 Si", "distance_Å": 1.89, "stretching_constant_eV_per_Å2": 10.0}], "principal_stiffnesses_against_moving_that_atom_alone_eV_per_Å2": {"W": [27.8, 39.8, 39.8], "C in the pure crystal": [25.4, 25.4, 25.4]}}, "HSE06": {"mean_conductivity_at_300_K_without_free_carriers_W_per_m_K": {"pure": 517, "1e17 per cm³": 509, "1e18 per cm³": 454, "1e19 per cm³": 275, "1e20 per cm³": 85.9, "1e21 per cm³": 19.7}, "defects_per_cm3_that_lower_it_by": {"a tenth": 7.8e+17, "half": 1.2e+19}, "with_1e20_defects_per_cm3": {"fall_at_300_K_percent": 83, "added_thermal_resistivity_at_300_K_m_K_per_kW": 9.7, "conductivity_at_300_K_with_part_of_the_scattering_W_per_m_K": {"the change of mass alone": 153, "the change of the bonds alone": 134}, "other_conductivities_W_per_m_K": {"at 200 K": {"pure": 986, "with_defects": 103}, "at 400 K": {"pure": 344, "with_defects": 76.8}, "at 600 K": {"pure": 207, "with_defects": 64.3}, "with boundaries that limit free paths to 20 nm, at 300 K": {"pure": 39.1, "with_defects": 22.9}, "with boundaries that limit free paths to 100 nm, at 300 K": {"pure": 121, "with_defects": 38.1}, "with boundaries that limit free paths to 1000 nm, at 300 K": {"pure": 305, "with_defects": 49.8}}, "below_which_half_of_the_heat_is_carried_by_relaxation_times_at_300_K": {"frequency_THz": {"pure": 5.8}, "free_path_nm": {"pure": 510}}, "mean_scattering_rates_of_phonons_at_300_K_per_ns": {"2 THz": {"by_the_defects": 11, "by_their_mass_alone": 4.0, "by_their_bonds_alone": 1.7, "in_the_pure_crystal": 1.9}, "3 THz": {"by_the_defects": 180, "by_their_mass_alone": 50, "by_their_bonds_alone": 17, "in_the_pure_crystal": 8.5}, "4 THz": {"by_the_defects": 570, "by_their_mass_alone": 700, "by_their_bonds_alone": 240, "in_the_pure_crystal": 7.4}, "6 THz": {"by_the_defects": 360, "by_their_mass_alone": 140, "by_their_bonds_alone": 170, "in_the_pure_crystal": 22}, "8 THz": {"by_the_defects": 250, "by_their_mass_alone": 67, "by_their_bonds_alone": 210, "in_the_pure_crystal": 28}, "12 THz": {"by_the_defects": 240, "by_their_mass_alone": 78, "by_their_bonds_alone": 240, "in_the_pure_crystal": 91}}}, "lowest_resonance": {"frequency_THz": 2.7}, "the_guest's_neighbours": [{"to": "3 C", "distance_Å": 2.04, "stretching_constant_eV_per_Å2": 14.4}, {"to": "3 Si", "distance_Å": 2.32, "stretching_constant_eV_per_Å2": 18.1}, {"to": "1 Si"}], "C's_neighbours_in_the_pure_crystal": [{"to": "4 Si", "distance_Å": 1.88, "stretching_constant_eV_per_Å2": 10.5}], "principal_stiffnesses_against_moving_that_atom_alone_eV_per_Å2": {"W": [29.9, 41.3, 41.3], "C in the pure crystal": [26.1, 26.1, 26.1]}}, "PBEsol": {"mean_conductivity_at_300_K_without_free_carriers_W_per_m_K": {"pure": 463, "1e17 per cm³": 455, "1e18 per cm³": 406, "1e19 per cm³": 249, "1e20 per cm³": 79.8, "1e21 per cm³": 18.4}, "defects_per_cm3_that_lower_it_by": {"a tenth": 7.8e+17, "half": 1.2e+19}, "with_1e20_defects_per_cm3": {"fall_at_300_K_percent": 83, "added_thermal_resistivity_at_300_K_m_K_per_kW": 10, "conductivity_at_300_K_with_part_of_the_scattering_W_per_m_K": {"the change of mass alone": 141, "the change of the bonds alone": 123}, "other_conductivities_W_per_m_K": {"at 200 K": {"pure": 892, "with_defects": 96.2}, "at 400 K": {"pure": 306, "with_defects": 70.7}, "at 600 K": {"pure": 182, "with_defects": 58.5}, "with boundaries that limit free paths to 20 nm, at 300 K": {"pure": 37.5, "with_defects": 22.0}, "with boundaries that limit free paths to 100 nm, at 300 K": {"pure": 113, "with_defects": 36.5}, "with boundaries that limit free paths to 1000 nm, at 300 K": {"pure": 279, "with_defects": 47.4}}, "below_which_half_of_the_heat_is_carried_by_relaxation_times_at_300_K": {"frequency_THz": {"pure": 5.5}, "free_path_nm": {"pure": 510}}, "mean_scattering_rates_of_phonons_at_300_K_per_ns": {"2 THz": {"by_the_defects": 16, "by_their_mass_alone": 4.8, "by_their_bonds_alone": 2.0, "in_the_pure_crystal": 2.6}, "3 THz": {"by_the_defects": 130, "by_their_mass_alone": 72, "by_their_bonds_alone": 22, "in_the_pure_crystal": 8.7}, "4 THz": {"by_the_defects": 450, "by_their_mass_alone": 790, "by_their_bonds_alone": 260, "in_the_pure_crystal": 7.2}, "6 THz": {"by_the_defects": 310, "by_their_mass_alone": 110, "by_their_bonds_alone": 110, "in_the_pure_crystal": 25}, "8 THz": {"by_the_defects": 230, "by_their_mass_alone": 66, "by_their_bonds_alone": 210, "in_the_pure_crystal": 32}, "12 THz": {"by_the_defects": 260, "by_their_mass_alone": 94, "by_their_bonds_alone": 250, "in_the_pure_crystal": 100}}}, "lowest_resonance": {"frequency_THz": 2.6}, "the_guest's_neighbours": [{"to": "3 C", "distance_Å": 2.06, "stretching_constant_eV_per_Å2": 13.6}, {"to": "3 Si", "distance_Å": 2.33, "stretching_constant_eV_per_Å2": 16.8}, {"to": "1 Si"}], "C's_neighbours_in_the_pure_crystal": [{"to": "4 Si", "distance_Å": 1.89, "stretching_constant_eV_per_Å2": 10.1}], "principal_stiffnesses_against_moving_that_atom_alone_eV_per_Å2": {"W": [26.8, 38.7, 38.7], "C in the pure crystal": [24.3, 24.3, 24.3]}}}, "structure": {"host": {"cell_in_Å": {"r²SCAN": {"a": 4.354}, "HSE06": {"a": 4.344}, "PBEsol": {"a": 4.358}}, "sites_in_r²SCAN": [["Si", "4a", 0.0, 0.0, 0.0], ["C", "4c", 0.25, 0.25, 0.25]], "starting_structure": "a measured one from the Crystallography Open Database"}, "the_guest's_place_in_r²SCAN_as_fractions_of_the_cell": [0.446, 0.446, 0.446], "nearby_atoms_in_r²SCAN_in_Å_from_the_guest_with_x_along_a_and_y_in_the_plane_of_a_and_b": [["W", 0.0, 0.0, 0.0], ["C", 1.33, 1.33, -0.84], ["C", 1.33, -0.84, 1.33], ["C", -0.84, 1.33, 1.33], ["Si", 0.27, 0.27, -2.3], ["Si", 0.27, -2.3, 0.27], ["Si", -2.3, 0.27, 0.27], ["Si", 2.59, 0.24, 0.24], ["Si", 0.24, 0.24, 2.59], ["Si", 0.24, 2.59, 0.24]]}, "notes": {"on all the methods": ["These values are for this defect alone, spread at random, with no clusters or precipitates. The higher concentrations may be far more than the crystal can dissolve.", "A charged defect comes with free carriers or with other defects that balance its charge, and their own scattering is left out, as is any heat that carriers conduct. For a shallow dopant, the free carriers can scatter more than the dopant does.", "The charge's pull on the ions is included only within the supercell. In 16 tests in r²SCAN, carrying it on to 11 Å by Coulomb's law typically raised the added resistivity by about 10% (from −4 to +21%), so it's probably a little low here, unless other charges screen that pull. The rates at the lowest frequencies typically rose by half, and at most nearly threefold, while some others fell. In 56 more tests it moved the lowest resonance by over 10% in about a tenth, and at most by a factor of two.", "In r²SCAN the guest has moved 1.5 Å off the site of the C that it replaces, so it isn't a plain substitution, and is more like an interstitial beside a vacancy.", "Spin–orbit coupling is left out.", "In r²SCAN, the added resistivity at 1e20 per cm³ changes by 11% without the finest mesh of wavevectors, by relaxation times, and by 2.3% if the second neighbours' own force constants come from the strain alone.", "The pure crystal's own force constants and scattering rates were calculated once beforehand, in 93 core-hours, which the runs below leave out.", "VASP prints its BRMIX warning once in a charged cell's first, rough run, since that starts from neutral atoms' density. That one is harmless."]}, "run_times": ["r²SCAN relaxation in VASP, 2 runs (64 to 216 atoms): 472 to 1,407 s each on 32 vCPUs (AMD EPYC).", "r²SCAN relaxation in VASP (64 atoms): 38 s on 16 vCPUs (AMD EPYC).", "r²SCAN force constants in VASP (64 atoms): 794 s on 16 vCPUs (AMD EPYC).", "the change in the force constants, and the supercell's stability, 4 runs: 2 to 3 s each on 4 vCPUs (AMD EPYC, Intel Xeon).", "r²SCAN force constants in VASP, 5 runs (216 atoms): 892 to 1,101 s each on 32 vCPUs (AMD EPYC, Intel Xeon).", "the T-matrix, and the Boltzmann equation in phono3py, 3 runs: 326 to 361 s each on 16 vCPUs (AMD EPYC).", "the scattering's phase shifts, for any resonances, 3 runs: 65 to 82 s each on 16 vCPUs (AMD EPYC).", "HSE06 relaxation in VASP (64 atoms): 147 s on 16 vCPUs (Intel Xeon).", "HSE06 force constants in VASP (64 atoms): 1,081 s on 16 vCPUs (AMD EPYC).", "PBEsol relaxation in VASP (64 atoms): 61 s on 16 vCPUs (AMD EPYC).", "PBEsol force constants in VASP (64 atoms): 231 s on 16 vCPUs (Intel Xeon)."]}